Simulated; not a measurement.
{"property": "capture of carriers at a defect's level", "host": "α-quartz SiO₂", "formula": "SiO2", "space_group": "P3_221", "defect": "Hf on a site of Si next to a vacancy of O", "symbol": "Hf_Si–v_O", "level": "(+1/0)", "series": ["Capture at the levels of Hf_Si–v_O in α-quartz SiO₂", "Capture at the (+1/0) level of Hf_Si in α-quartz SiO₂, alone and with a neighbouring defect", "Capture at the (+1/0) level of v_O in α-quartz SiO₂, alone and with a neighbouring defect"], "method": "Every value is calculated by DFT, and not measured, in our plane-wave PAW DFT code. Each is under its method's name: the screened hybrid HSE06; DD-r²SCAN, which is r²SCAN with a share of 1/ε∞ = 0.417 of unscreened exact exchange; the middle-range hybrid HISS; or plain r²SCAN, whose gap is too narrow. The cell has 144 sites, on r²SCAN's lattice, with one mean-value k-point and smooth cutoffs centred on 510 eV (HSE06 and HISS) and 540 eV (DD-r²SCAN and r²SCAN). Each charge's start came from a search of many sites, shapes and spins in r²SCAN and HSE06, on an earlier build. HSE06 relaxed those starts. To find two states that a downhill path joins, one charge's structure is then given the other charge and relaxed. Each method relaxed both states at those spins, and followed each along the line through the minima, with closed shells kept unpolarised. Lower electronic states were searched for at both minima's structures, and not at the other points. The points take a looser SCF tolerance than the default, which moved a test's energy by under 0.2 meV. Where the carrier leaves its orbital on the defect, the difference of the two curves is extended as a straight line. Levels have Kumagai and Oba's correction (Phys. Rev. B 89, 195205), and count from that method's own band edges. The ions beyond the cell are added, as a second vibration that a point charge displaces, to the relaxation energies, Huang–Rhys factors, light, barriers and cross-sections. Cross-sections follow Alkauskas, Yan and Van de Walle (Phys. Rev. B 90, 075202), on each method's anharmonic curves. All take HSE06's electron–phonon coupling with the bands within 26 meV of the edge, uncorrected for the cell's charge, and a point charge's Sommerfeld factor at HSE06's harmonic mean mass. That analysis is by our own code. There is no spin–orbit coupling, dispersion term, vibrational entropy or narrowing of the gap by vibrations.", "lab_check": {"result": "This kind missed most of the marks that were set before it was compared with measurements. Only its levels passed. The figures are HSE06's, mostly for Si, Ge and GaN, and no gate oxide or silicon nitride was checked.", "levels": "Passed in HSE06 and DD-r²SCAN, and missed in the other two. 55 of 57 were found, and missed by 0.13 eV on average (10% of the gap), and by up to 0.67. DD-r²SCAN's missed by 0.13, HISS's by 0.18 and r²SCAN's by 0.28. Differences within a host missed by 0.14 eV, which is 90% of their mean size, though those over 0.2 eV had the right sign in 93% of pairs. The only three in oxides (Ga₂O₃ and ZnO) were all about 0.4 eV too shallow (34 to 71% of their depth). HSE06's gaps of GaN and AlN are 8% too narrow, and the other hybrids' 5 to 16% too wide. Oxides' gaps may be further off.", "relaxation_energies": "Missed. 20 were too large by 0.17 eV on average (53% of the measured mean), as an offset and not a factor, and the other hybrids' were larger still. In GaN about 0.07 eV of that comes from how the measured ones are defined. Changes within a host were good to 28%, and those over 0.1 eV had the right sign in 96% of pairs. Ten phonon energies were 37% too low, largely as they leave out the ions beyond the cell.", "light": "Missed. All 16 energies were too low, by 0.45 eV on average (17%; DD-r²SCAN's missed by 12% and HISS's by 11%) and by up to 1.3 in ZnO, though changes over 0.2 eV within a host all had the right sign. Ten widths in GaN were within 11% on average, but their order was unreliable.", "cross_sections": "Missed badly. 30 of 44 got a value. The 16 that release under three times their relaxation energy were off by a median factor of 10, and by up to 10⁵. The other 14 were off by a median factor of about 6,000, and by up to 10¹⁰ or more, nearly all too low, as were all 7 at attractive centres.", "barriers": "Missed. The cross-sections' own had a value for only 11, which missed by 0.02 eV on average, or as much as their size. Of the 16 classical barriers on the curves, 8 were under 0.1 eV, and the rest were 0.12 to 2.3 eV. So a high barrier or a small cross-section here doesn't show that the real capture is slow."}, "known_error": "A random sample, of 69 levels of 25 defects, was repeated in HSE06 in a cell about twice as large, at one k-point. In gaps over 2 eV the levels moved by 0.3% of the gap on average, the relaxation energies by 1.5% of their mean and the barriers by 5% of theirs. In narrower gaps those were 1.3%, 7% and 27%, the last mostly in a few cases. Cross-sections typically moved under twofold, but at worst by over 10⁵ (in Ge). By the later, fuller set of those repeats, about one in nine distances between the minima, and one in seven Huang–Rhys factors, moved by 10% or more. Searching 26 crossings in all coordinates changed their barriers by about 20% of their mean, and lowered 5 by over 0.1 eV. In a small cell, VASP's HSE06 repeated 172 sums of the two relaxation energies to 0.3% of their mean in the wider gaps, and to 0.5% in the narrower. In one more it ended in another electronic state, and was 55% higher. A barrier that rests on an extended curve is rough. Searching 61 defects again, with three times the random moves, found a lower state at 7 of their 183 stable charges (4%).", "definitions": "Q is the mass-weighted distance along the straight line from the higher charge's minimum (x = 0) to the lower's (x = 1). A charge's relaxation energy is its energy at the other's structure above its own minimum. Its phonon energy is from the cell's curvature along Q about that minimum, and its Huang–Rhys factor counts the phonons in its relaxation. A barrier on the curves is the least classical energy at which the two states meet, with the carrier at its band's edge. Tunnelling or a crossing off the line can make a real activation energy far lower, and a repulsive centre's field adds to it. Marcus's is (released − λ)²/4λ, for the mean relaxation energy λ, where the two are within twofold. A capture is inverted if it releases more than the final charge's relaxation energy. Light's energies are vertical ones, between the level and that band's edge. They're given where they lie in the gap and both charges keep the carrier on the defect, and don't show that it glows. A width is at half height, for a Gaussian. It takes one vibration along the line for all those in the cell, and so is narrower than they would give wherever soft and stiff ones both take part. A cross-section is for direct capture by many phonons alone, into one final structure, and is the coefficient over √(3kT/m), with the density-of-states mass. It leaves out capture through excited or hydrogen-like states, other vibrations, Auger capture and light, so a real one can be far larger. The carrier is taken to be in its band, though many oxides trap holes by themselves. A host's atom between the sites, with an empty site beside it, has sometimes just swung aside by about 1 Å, with its bonds whole. A small v is a vacancy.", "notes_with_values_in_HSE06_unless_they_name_another_method": ["Some of these results are doubtful; see the notes after them."], "band_gap_eV": {"HSE06": 7.82, "DD-r²SCAN": 10.58, "HISS": 8.97, "r²SCAN": 6.61}, "level_above_valence_band_eV": {"HSE06": 2.54, "DD-r²SCAN": 4.28, "HISS": 3.23, "r²SCAN": 1.79}, "distance_between_the_minima_u½Å": {"HSE06": 2.59, "DD-r²SCAN": 2.72, "HISS": 2.74, "r²SCAN": 2.56}, "longest_move_of_an_atom_Å": {"HSE06": 0.32, "DD-r²SCAN": 0.32, "HISS": 0.32, "r²SCAN": 0.31}, "part_of_each_relaxation_energy_from_ions_beyond_the_cell_eV": 0.33, "states": [{"charge": 1, "net_spin_μB": 1, "structure_in_HSE06": "One Hf lies 0.35 Å from a 4-fold site of Si, with 3 O at 1.88 Å. A 2-fold site of O is empty, 1.31 Å from the Hf.", "relaxation_energy_eV": {"HSE06": 1.43, "DD-r²SCAN": 1.55, "HISS": 1.54, "r²SCAN": 1.35}, "phonon_energy_meV": {"HSE06": 35, "DD-r²SCAN": 34, "HISS": 34, "r²SCAN": 34}, "Huang_Rhys_factor": {"HSE06": 34.0, "DD-r²SCAN": 38.0, "HISS": 38.0, "r²SCAN": 33.0}}, {"charge": 0, "net_spin_μB": 0, "structure_in_HSE06": "One Hf lies on a 4-fold site of Si, with 3 O at 1.90 to 1.92 Å. A 2-fold site of O is empty, 1.36 Å from the Hf.", "relaxation_energy_eV": {"HSE06": 1.61, "DD-r²SCAN": 1.69, "HISS": 1.7, "r²SCAN": 1.54}, "phonon_energy_meV": {"HSE06": 43, "DD-r²SCAN": 43, "HISS": 43, "r²SCAN": 43}, "Huang_Rhys_factor": {"HSE06": 32.0, "DD-r²SCAN": 34.0, "HISS": 35.0, "r²SCAN": 31.0}}], "electron_capture": {"reaction": "Hf_Si–v_O(+1) + e⁻ → Hf_Si–v_O(0)", "centre": "attractive", "energy_released_eV": {"HSE06": 5.29, "DD-r²SCAN": 6.3, "HISS": 5.75, "r²SCAN": 4.82}, "barrier_rests_on_an_extended_curve_in": "HSE06, DD-r²SCAN, HISS and r²SCAN", "barrier_on_the_curves_eV": {"HSE06": "over 2.5", "DD-r²SCAN": "over 2.5", "HISS": "over 2.5"}, "Marcus's_barrier_eV": {"HSE06": 2.34, "DD-r²SCAN": "over 2.5", "HISS": "over 2.5", "r²SCAN": 1.96}, "emitted_light_eV": {"HSE06": 3.68, "DD-r²SCAN": 4.61, "HISS": 4.05, "r²SCAN": 3.27}, "its_width_at_0_K_eV": {"HSE06": 0.7, "DD-r²SCAN": 0.71, "HISS": 0.71, "r²SCAN": 0.69}, "absorbed_light_that_frees_the_carrier_eV": {"HSE06": 6.71, "DD-r²SCAN": 7.85, "HISS": 7.28, "r²SCAN": 6.17}, "doubts_on_the_cross_section": "In HSE06 the capture releases over three times its relaxation energy, where one vibration gives far too little, and other routes usually take over. An attractive centre often captures much faster through its hydrogen-like states.", "direct_multiphonon_cross_section_at_300_K_cm²": {"HSE06": "under 1e-24", "DD-r²SCAN": "under 1e-24", "HISS": "under 1e-24", "r²SCAN": "under 1e-24"}, "in_HSE06": {"coupling_eV_per_u½Å": 0.069, "coupling_taken_at": "Hf_Si–v_O(0)", "Sommerfeld_factor_at_300_K": 25.0}}, "hole_capture": {"reaction": "Hf_Si–v_O(0) + h⁺ → Hf_Si–v_O(+1)", "centre": "neutral", "energy_released_eV": {"HSE06": 2.54, "DD-r²SCAN": 4.28, "HISS": 3.23, "r²SCAN": 1.79}, "barrier_on_the_curves_eV": {"r²SCAN": 0.05}, "Marcus's_barrier_eV": {"HSE06": 0.17, "DD-r²SCAN": 1.09, "HISS": 0.4, "r²SCAN": 0.02}, "emitted_light_eV": {"HSE06": 1.11, "DD-r²SCAN": 2.73, "HISS": 1.69, "r²SCAN": 0.44}, "its_width_at_0_K_eV": {"HSE06": 0.66, "DD-r²SCAN": 0.69, "HISS": 0.68}, "absorbed_light_that_frees_the_carrier_eV": {"HSE06": 4.14, "DD-r²SCAN": 5.97, "HISS": 4.92, "r²SCAN": 3.33}, "direct_multiphonon_cross_section_at_300_K_cm²": {"HSE06": 8.8e-18, "DD-r²SCAN": "under 1e-24", "HISS": 5.4e-20, "r²SCAN": 5.8e-16}, "in_HSE06": {"coupling_eV_per_u½Å": 0.0074, "coupling_taken_at": "Hf_Si–v_O(+1)", "Sommerfeld_factor_at_300_K": 1.0, "coefficient_at_300_K_cm³_per_s": 5e-11, "cross_section_cm²": {"150 K": 7.1e-18, "450 K": 1.4e-17}, "its_activation_energy_near_300_K_eV": 0.02}}, "agreement_between_methods": {"the_level_lies": {"in the gap's lower half": "HSE06, DD-r²SCAN, HISS and r²SCAN"}, "the_lower_barrier_on_the_curves_is": {"the hole's": "HSE06, DD-r²SCAN, HISS and r²SCAN"}, "the_electron's_capture_is": {"inverted": "HSE06, DD-r²SCAN, HISS and r²SCAN"}, "the_hole's_capture_is": {"inverted": "HSE06, DD-r²SCAN, HISS and r²SCAN"}, "range_of_λ_among_the_hybrids_as_percent_of_its_mean": 7}, "atoms_in_HSE06": {"orbital_that_takes_the_carrier": "By Löwdin's projections at x = 0.5 and one k-point, which can make like atoms differ, it has 38% on Si1 (mostly p), 32% on Hf1 (mostly d), 8% on O4 (mostly p), 7% on O5 (mostly p) and 6% on O6 (mostly p), and 0% on the half of the atoms that is furthest from the defect.", "bonds_and_near_distances_that_change_most_Å_from_+1_to_0": ["Si1–Hf1 3.024 → 2.752", "Si1–O5 1.579 → 1.639", "O4–Si1 1.589 → 1.648", "Si1–O6 1.585 → 1.642", "Si3–O4 1.651 → 1.606", "Si4–O6 1.639 → 1.601", "O5–Si2 1.641 → 1.605"], "shortest_distances_between_a_vacancy's_neighbours_Å": ["Si–Hf 3.02 → 2.75 (3.06 in the perfect crystal)"], "columns": "atom | place at x = 0, in Å from the defect's middle | move to x = 1, in Å | moments at x = 0 and 1, in μB | Bader charges likewise", "nearest_atoms": ["Hf1 | 0.29 -0.53 0.25 | -0.03 -0.05 0.03 | 0.33 0.00 | 2.56 2.52", "Si1 | -1.34 1.26 -1.56 | 0.19 -0.14 0.21 | 0.38 0.00 | 2.66 2.04", "O1 | 0.38 -1.97 -0.96 | -0.03 -0.04 0.00 | 0.00 0.00 | -1.45 -1.48", "O2 | 1.96 -0.44 1.10 | 0.02 0.10 -0.02 | 0.01 0.00 | -1.46 -1.50", "O3 | -0.85 -1.20 1.59 | 0.00 -0.05 0.08 | 0.00 0.00 | -1.46 -1.49", "O4 | -2.14 -0.03 -2.02 | -0.03 0.07 -0.03 | 0.08 0.00 | -1.66 -1.68", "O5 | -2.19 2.29 -0.71 | 0.05 0.01 -0.04 | 0.07 0.00 | -1.67 -1.68", "O6 | -0.34 1.82 -2.65 | 0.02 -0.04 0.05 | 0.06 0.00 | -1.67 -1.69", "Si2 | -2.23 3.46 0.44 | 0.02 -0.05 -0.05 | 0.01 0.00 | 3.35 3.35", "Si3 | -2.21 -1.16 -3.23 | -0.01 0.08 0.03 | 0.01 0.00 | 3.35 3.35", "Si4 | 0.24 3.22 -3.27 | -0.04 -0.06 0.05 | 0.01 0.00 | 3.35 3.35"]}, "curves_in_HSE06": {"columns": "x | Q in u½Å | the cell's energy in eV above its own minimum, of Hf_Si–v_O(+1) | of Hf_Si–v_O(0). Brackets mark a point that the curve leaves out, as one charge's electrons are changing their state there or before it, and a dash one that wasn't obtained.", "points": ["-1.81 | -4.69 | 2.568 | (6.526)", "-1.30 | -3.36 | 1.383 | 5.047", "-0.82 | -2.12 | 0.580 | 3.549", "-0.37 | -0.96 | 0.126 | 2.221", "0.00 | 0.00 | 0.000 | 1.275", "0.25 | 0.65 | 0.062 | 0.753", "0.50 | 1.29 | 0.256 | 0.350", "0.75 | 1.94 | 0.597 | 0.091", "1.00 | 2.59 | 1.094 | 0.000", "1.31 | 3.40 | 1.938 | 0.154", "1.61 | 4.18 | 2.960 | 0.611", "1.92 | 4.97 | (4.101) | 1.406", "2.24 | 5.79 | – | 2.602"]}, "host_crystal": {"primitive_cell_Å": ["4.9192 0.0000 0.0000", "-2.4596 4.2602 0.0000", "0.0000 0.0000 5.4160"], "supercell_matrix": [[-2, 1, 0], [-2, -3, 0], [2, 1, 2]], "nearest_image_Å": 13, "means_over_directions_in_r²SCAN": {"optical_permittivity": 2.4, "static_permittivity": 4.5, "mean_longitudinal_optical_phonon_meV": 124}, "masses_of_one_band_and_valley_in_HSE06": {"electron": {"density_of_states": 0.49, "harmonic_mean": 0.49}, "hole": {"density_of_states": 4.2, "harmonic_mean": 3.0}}}, "notes_on_the_results": {"notes_with_values_in_HSE06_unless_they_name_another_method": ["Hf_Si–v_O(+1) is never the lowest charge (a negative U), by at least 0.71 eV: +2 and 0 are equal at 3.24 eV from the valence band's edge.", "A level that involves a strongly relaxed state can depend on the cell. "]}, "run_times": ["HSE06 relaxation and search for lower electronic states in our DFT code, 3 runs (143 atoms): 17 to 25 s each on one H200.", "HSE06 in our DFT code: both charges' relaxations, the points of both curves, and the searches for lower electronic states (143 atoms): 117 s on one H200.", "HSE06 relaxation of the perfect supercell, and band edges in the primitive cell, in our DFT code (144 atoms): 15 s on one H200.", "HSE06 electron–phonon couplings with the band edges in our DFT code (143 atoms): 97 s on one H200.", "DD-r²SCAN in our DFT code: both charges' relaxations, the points of both curves, and the searches for lower electronic states (143 atoms): 219 s on one H200.", "DD-r²SCAN relaxation of the perfect supercell, and band edges in the primitive cell, in our DFT code (144 atoms): 14 s on one H200.", "HISS in our DFT code: both charges' relaxations, the points of both curves, and the searches for lower electronic states (143 atoms): 273 s on one H200.", "HISS relaxation of the perfect supercell, and band edges in the primitive cell, in our DFT code (144 atoms): 24 s on one H200.", "r²SCAN in our DFT code: both charges' relaxations, the points of both curves, and the searches for lower electronic states (143 atoms): 399 s on 32 vCPUs (AMD EPYC).", "r²SCAN relaxation of the perfect supercell, and band edges in the primitive cell, in our DFT code (144 atoms): 10 s on 32 vCPUs (AMD EPYC)."]}